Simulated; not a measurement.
{"formula": "Na2UO2(P2O7)", "space_group": "Pna2_1", "property": "point defect", "of": {"defect": "interstitial U"}, "method": {"name": "r²SCAN supercell at one k-point, searched from several starting structures in PBEsol, corrected for its size, and set against HSE06's band edges", "program": "VASP 6.6.1, with our DFT code for the band edges and the permittivity, and pydefect 0.10.1 for the correction"}, "notes": ["Charges from +6 to +2 were calculated, in a supercell of 112 atoms whose images lie 10.7 Å apart. There, at one mean-value k-point, away from Γ, VASP relaxed 15 defect structures with PBEsol, and then, with r²SCAN, the best at each charge that the defect held. A relaxation stops, often at its first step in the second functional, once it is predicted to gain under 4 meV more in the first or 8 meV in the second, and that gain is counted. One that runs out of steps may have up to 50 meV left. The size correction (after Kumagai and Oba) uses a static permittivity of 6.5 to 11.9 by axis.", "The band edges are HSE06's, by our DFT code, 4.3 eV apart. Aligned by the mean electrostatic potential, HSE06's valence-band top lies 0.75 eV below r²SCAN's, and its conduction-band bottom 0.94 eV above r²SCAN's, whose gap is 2.62 eV with the supercell's settings. These values leave out spin–orbit coupling, which narrows the ground state's gap by 0.26 eV. Unless it is said below, a deep level stays put while those edges move, so its depth changes by that edge's shift.", "The remaining notes are on the crystal's structure and ground state.", "Where empty 5f levels set the gap, that in r²SCAN can be far narrower than a hybrid functional's, and we haven't tested it against measurement.", "With spin–orbit coupling a gap in r²SCAN is usually too narrow, so it needn't be nearer the real one than the gap without."], "caution": "Some of these results are doubtful; see the notes after them.", "values": {"stable_charges": null, "transition_levels": null, "formation_energy_with_fermi_level_at_valence_band_top_eV": null, "formation_energy_with_fermi_level_in_mid_gap_eV": null}, "structure": {"cell": {"a": 13.317, "b": 8.089, "c": 6.976}, "sites": [["Na", "4a", 0.0327, 0.017, 0], ["Na", "4a", 0.1643, 0.265, 0.2672], ["U", "4a", 0.2001, 0.7507, 0.2601], ["P", "4a", 0.0767, 0.3421, 0.7604], ["P", "4a", 0.0972, 0.7113, 0.7601], ["O", "4a", 0.0109, 0.8308, 0.7567], ["O", "4a", 0.0214, 0.7533, 0.2515], ["O", "4a", 0.0437, 0.5314, 0.7764], ["O", "4a", 0.14, 0.2915, 0.9337], ["O", "4a", 0.1447, 0.3164, 0.5882], ["O", "4a", 0.1762, 0.9697, 0.264], ["O", "4a", 0.1613, 0.7121, 0.5798], ["O", "4a", 0.1639, 0.7334, 0.9357], ["O", "4a", 0.2247, 0.5343, 0.2505]], "relaxed_in": "r²SCAN", "starting_structure": "a measured one from the Crystallography Open Database"}, "ground_state": {"method": "r²SCAN", "program": "our DFT code", "energy_above_hull_meV_per_atom": 0, "magnetic_order": "none"}, "notes_on_the_results": {"notes": ["The defect's levels aren't settled, since at a charge of +3 and +2 a run didn't finish or didn't settle, and at a charge of +5 the whole cell rearranged. Started from the same rearrangement, the perfect supercell gains nothing that matters in PBEsol, so the rearrangement is the defect's own, and reaches too far for this cell.", "The study goes on without counting those runs of the defect, so none of the numbers below is settled. That leaves no calculated state at a charge of +3 and +2, though one there may be stable. It may lie far lower, so any formation energy below may be far too high, and any charge beyond those that were calculated is a guess. As the Fermi level rises through the gap, the defect's charge goes from +5 to +4, then +3, then +2, then +1, then 0. (+5/+4) lies 0.32 eV above the valence-band top and 3.99 eV below the conduction-band bottom. (+4/+3) isn't settled: at a charge of +3, a state that holds its electron may be missing. (+3/+2) isn't settled: at a charge of +3, a state that holds its electron may be missing. (+2/+1) isn't settled: at a charge of +2, a state that holds its electron may be missing. (+1/0) isn't settled: at a charge of +1, a further electron may well be held like the one before it, but this method can't show by how much. It isn't known whether the defect can turn negative.", "At a charge of +4, with two unpaired electrons and 90% of the atoms' spin on three U, it has 2 O at 1.84 to 2.04 Å, and one Na atom has moved 2.1 Å away from it. At a charge of +5, with one unpaired electron and 91% of the atoms' spin on one U, it has 7 O at 2.12 to 2.54 Å, and one Na atom has moved 2.5 Å away from it.", "Formation energy, not settled: 2.35 eV with the Fermi level in mid-gap (−6.59 eV at the valence-band top and 9.96 eV or less at the conduction-band bottom), under the conditions of growth that favour the defect most, with a chemical potential, counted from the element at 0 K, of −6.94 eV for U, in equilibrium with solid Na₄P₂O₇ from the Materials Project, solid U₂O₅ (structure by analogy) and solid UO(PO₄) (structure by analogy). Under the conditions that favour it least, it costs 3.56 eV more. Where the energy is below zero, the defect would form until it had moved the Fermi level.", "At a charge of +5 the defect can capture an electron from the conduction-band bottom, which frees 3.99 eV. Its luminescence isn't settled, since its levels aren't, so these numbers are only for information. The atoms then move, by 15.1 amu^½ Å in mass-weighted distance, and give 0.82 eV to phonons, so the emission peaks at 3.17 eV. Of that relaxation, 0.52 eV is the correction for the cell's size, mostly for the ions' polarisation beyond it. The motion and its forces are only those within the cell. By the forces that set off that motion, the phonons' mean energy is 96 meV, and so the Huang–Rhys factor is 8.6. That makes the band 0.66 eV wide at half its height in the cold, and 0.68 eV at 300 K. The two states' parabolas cross 3.0 eV up, which is the classical barrier to capture without light. Any error in HSE06's gap passes into these energies.", "At a charge of +5, +3 and +2 at least one starting structure didn't settle, or rearranged the whole cell, and is left out. Where U has a partly filled d or f shell, its levels are less sure, since r²SCAN misplaces such a shell. Much of the conduction-band bottom lies on U, whose 5f levels r²SCAN misplaces, so the defect's levels are less sure than usual. At a charge of +5 the correction for the cell's size is 5.8 eV. It takes the charge as a point, and hasn't been tested here at so high a charge, so what rests on that state is less sure than usual.", "These further numbers aren't settled. Another state at a charge of +5 isn't counted, since the whole cell rearranged. If it is counted, then by r²SCAN's own states, at +6, +5 and +4, (+5/+4) lies 0.95 eV above the valence-band top.", "Each charge's spin was chosen at a k-point that splits degenerate levels, and in PBEsol unless another came close there, so a higher one may be the true one. Only its likeliest places were calculated, so a lower one may have been missed. At a charge of +4 and +5 it has pushed one Na so far that it may have taken that atom's site, and left that atom as the interstitial. The two may then cost less apart. Only the nearest neighbours are listed, so longer bonds may be left out.", "The remaining notes are on the crystal's structure and ground state.", "The ground state's band edges weren't searched for again with spin–orbit coupling, so its gap with that may be too wide."], "on_the_method": {"known_error": "This sort of defect wasn't checked systematically, but donors' levels deeper than 0.1 eV were 0.4 eV from measured ones on average, and anion vacancies' 0.6 eV; formation energies were 0.5 eV off for Schottky and Frenkel pairs, nearly all in halides, and a like calculation of neutral oxygen vacancies was 0.8 eV off."}}, "run_times": {"this_property": ["Our DFT code, r²SCAN single point (56 atoms, 18 k-points): 14 s on 16 vCPUs (AMD EPYC).", "Our DFT code, HSE06 single point (56 atoms, 18 k-points): 4.5 min on 32 vCPUs (AMD EPYC).", "Our DFT code, r²SCAN single point with band energies (56 atoms, 32 k-points, bands at 4 k-points): 23 s on 16 vCPUs (AMD EPYC).", "Our DFT code, r²SCAN DFPT Γ-point phonons, permittivity and Born charges with their ground state (56 atoms, 24 k-points, 96-point k-mesh for the field's response in a reduced basis): 2.3 h on 16 vCPUs (AMD EPYC).", "pydefect, finite-size charge corrections, 17 runs: 2 to 3 s each on 4 vCPUs, summing to 43 s.", "Its runs, timed or not, include those on the perfect crystal, and any on an element, but not those behind its hull of competing phases."]}}